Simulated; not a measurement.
{"formula": "Sc3Hf5P8", "space_group": "R-3m", "property": "relaxed structure and formation energy", "method": {"name": "r²SCAN", "program": "dft", "known_error": "On compounds other than oxides and halides in our tests, it missed measured formation enthalpies by 0.06 eV per atom and volumes by 1.6% on average. Its competing phases and elements may have used any of our builds. Put on one zero, their energies agreed within 0.13 meV per atom in nine of ten, but about one magnetic run in fifty ended in another state."}, "notes": ["A learned potential took the relaxation's first steps, and DFT finished it. No distortion of lower symmetry was looked for, except any that an order of spins or orbitals brings, so the crystal may be unstable against one.", "The values with spin–orbit coupling rest on a further run, with no atom moved. All the others leave it out.", "The hull is built from a list of measured and predicted phases of these elements, in the same method. Most of those were relaxed by a learned potential and then loosely by DFT, which in a few left the potential's cell as it was.", "In our tests the cohesive energies of 22 transition metals missed by 0.4 eV per atom on average, and a compound carries its elements' errors in proportion.", "The states at the Fermi level are averaged over about 0.1 eV.", "A label such as Hf1 counts that element's sites, in the structure's order.", "The formation energy is relative to hcp Sc (ferromagnetic in r²SCAN, unlike the real metal; the moments lower that metal by about 40 meV per Sc atom), hcp Hf and black P (measured enthalpies usually start from red P or else from white P, which lies higher).", "Our list of phases has no other structure of this formula, so none was compared."], "structure": {"cell": {"a": 7.421, "c": 18.223}, "sites": [["Sc", "9d", 0.5, 0, 0.5], ["Hf", "3a", 0, 0, 0], ["Hf", "3b", 0, 0, 0.5], ["Hf", "9e", 0.5, 0, 0], ["P", "6c", 0, 0, 0.2508], ["P", "18h", 0.1662, 0.8338, 0.5838]], "relaxed_in": "r²SCAN", "before_relaxation": {"source": "a calculated one from the Alexandria database", "space_group": "R-3m", "cell": {"a": 7.427, "c": 18.255}, "sites": [["Sc", "9d", 0.5, 0, 0.5], ["Hf", "3a", 0, 0, 0], ["Hf", "3b", 0, 0, 0.5], ["Hf", "9e", 0.5, 0, 0], ["P", "6c", 0, 0, 0.2505], ["P", "18h", 0.1664, 0.8336, 0.5836]]}}, "values": {"formation_energy_eV_per_atom": -1.527, "energy_above_hull_meV_per_atom": 20, "cohesive_energy_eV_per_atom": 5.96, "band_gap_eV": 0.0, "states_at_fermi_level_per_eV_per_atom": 0.36, "unenhanced_sommerfeld_coefficient_mJ_per_K2_per_mol_of_atoms": 0.84, "density_g_per_cm3": 7.31, "volume_Å3_per_atom": 18.11, "magnetic_order": "none", "formation_energy_with_spin_orbit_eV_per_atom": -1.524, "band_gap_with_spin_orbit_eV": 0.0, "states_at_fermi_level_with_spin_orbit_per_eV_per_atom": 0.36, "dimensions_of_bonding": 3, "is_polar": false, "nearest_neighbours_Å": {"Hf–P": 2.62, "Sc–P": 2.63}, "neighbours": {"Sc": "6 P at 2.63 Å, 4 Sc at 3.71 Å and 8 Hf (2 at 3.71 and 6 at 3.72 Å) [ScP₆ octahedron]", "Hf1": "6 P at 2.63 Å, 6 Hf at 3.71 Å and 6 Sc at 3.72 Å [HfP₆ octahedron]", "Hf2": "6 P at 2.63 Å, 6 Sc at 3.71 Å and 6 Hf at 3.72 Å [HfP₆ octahedron]", "Hf3": "6 P at 2.62 Å, 8 Hf (6 at 3.71 and 2 at 3.72 Å) and 4 Sc at 3.72 Å [HfP₆ octahedron]", "P1": "3 Hf at 2.62 Å and 3 Sc at 2.63 Å", "P2": "4 Hf (2 at 2.62 and 2 at 2.63 Å) and 2 Sc at 2.63 Å"}, "lowest_mixture_of_other_formulas": [{"formula": "Sc2HfP3", "space_group": "C2/m", "share_of_atoms": 0.562, "formation_energy_eV_per_atom": -1.633, "structure_is_from": "Alexandria"}, {"formula": "HfP", "space_group": "P6_3/mmc", "share_of_atoms": 0.438, "formation_energy_eV_per_atom": -1.437, "structure_is_from": "the Materials Project"}], "energy_above_that_mixture_meV_per_atom": 20}, "notes_on_the_results": {"notes": ["Through its 6 P, Sc shares edges with 4 Sc and 8 Hf, and corners with 6 Hf. Through their 6 P, Hf1 and Hf2 each share edges with 6 Sc and 6 Hf, and corners with 6 Hf (Hf–P–Hf 180°). Through its 6 P, Hf3 shares edges with 4 Sc and 8 Hf, and corners with 6 Sc.", "No lower state came from starting with parallel or opposed spins."]}, "run_times": {"relaxation_and_ground_state": ["The learned potential PET-MAD, first guess at the structure, which DFT may not use (16 atoms): 13 s on 4 vCPUs (AMD EPYC).", "r²SCAN single point, 8 runs (16 atoms): from 12 s (5×5×5 k-mesh, light settings) to 27 s (5×5×5 k-mesh, spin-polarised, light settings) on 4 vCPUs (AMD EPYC), summing to 2.9 min.", "r²SCAN single point, 4 runs (16 atoms): from 12 s (7×7×7 k-mesh) to 14 s (5×5×5 k-mesh, spin-polarised, light settings) on 16 vCPUs (AMD EPYC), summing to 50 s.", "r²SCAN relaxation (16 atoms, 5×5×5 k-mesh, 4 steps): 8 s on 16 vCPUs (AMD EPYC).", "r²SCAN single point with band energies (16 atoms, 196 k-points, bands at 101 k-points): 18 s on 16 vCPUs (AMD EPYC).", "r²SCAN single point with density of states (16 atoms, 4×4×4 k-mesh, 8×8×8 k-mesh for the density of states): 11 s on 16 vCPUs (AMD EPYC).", "r²SCAN+SOC single point with density of states (16 atoms, 4×4×4 k-mesh, 8×8×8 k-mesh for the density of states): 37 s on 16 vCPUs (AMD EPYC).", "Together these used 45 vCPU-minutes."]}}